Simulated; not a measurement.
{"formula": "BaPbCd2F8", "space_group": "I-4m2", "property": "orbital make-up of the electronic states", "method": {"name": "r²SCAN, with Löwdin's projections of the states", "program": "our DFT code", "known_error": "In our tests on 61 crystals, our DFT code and VASP agreed within 0.05 eV on a centre and 1 point on a share nine times in ten, but another choice of orbitals often changes a share by 10 to 60% of itself, and typically moves a centre by 0.1 eV, or by 0.3 for an early metal's d and 0.7 for a metal's p."}, "notes": ["Our DFT code projects the states on free atoms' orbitals, made orthogonal by Löwdin's method, and our own script averages over energy, so counts and shares are approximate.", "A shell's centre is the mean energy of the middle 80% of its filled states, over all its element's atoms, and its marks are the means around their 10% and 90% points. Its count includes its share of the bonds, so a formally empty shell has one too.", "What a shell has below the lowest energy that is counted, as in the 2s bands of N, O and F, is left out, so its count can be short.", "In our tests against measurement (in arXiv:1505.05245 and arXiv:2007.11150), r²SCAN put the d states of Zn and Cd 1.6 to 3.2 eV too high.", "Energies are from the valence-band top, and states are counted down to −12 eV, or −17 for Ba 5p, Pb 6s and Cd 4d. A shell may have gaps between its marks, so its centre is a mean and needn't be a level. Weight in a distant band can pull a mark far out, and the centre too.", "The shares of the highest filled and the lowest empty state are means over any states that are degenerate with them. Those within 0.3 eV can differ, since a flatter band nearby can outweigh that state.", "The empty d shell of Ba is projected on for the shares, and not for the counts.", "The d shell of Ba is wide enough to take in part of the neighbours' states, so its weight in the filled states can be too high.", "These states are calculated without spin–orbit coupling, which would split Ba 5p and Pb 6p.", "The remaining notes are on the crystal's structure and ground state.", "Without spin–orbit coupling, the gap in r²SCAN of a halide of Tl or Pb is typically about 10% too narrow."], "caution": "Some of these results are doubtful; see the notes after them.", "values": {"filled_shells": {"Ba 5p": {"electrons_per_atom": 5.9, "centre_eV": -9.53, "lower_mark_eV": -9.6, "upper_mark_eV": -7.2}, "Pb 6s": {"electrons_per_atom": 1.9, "centre_eV": -4.34, "lower_mark_eV": -6.6, "upper_mark_eV": -0.2}, "Pb 6p": {"electrons_per_atom": 0.7, "centre_eV": -3.26, "lower_mark_eV": -4.4, "upper_mark_eV": -2.4}, "Cd 4d": {"electrons_per_atom": 10.0, "centre_eV": -6.04, "lower_mark_eV": -6.4, "upper_mark_eV": -4.5}, "F 2p": {"electrons_per_atom": 5.7, "centre_eV": -2.57, "lower_mark_eV": -4.5, "upper_mark_eV": -1.6}}, "shares_within_0.3_eV_of_the_valence_band_top_percent": {"F 2p": 65, "Pb 6s": 33, "the rest": 1}, "shares_within_0.3_eV_of_the_conduction_band_bottom_percent": {"F 2p": 12, "Pb 6p": 11, "Pb 6s": 4, "Ba 5d": 1, "the rest": 71}, "shares_of_the_highest_filled_state_percent": {"F 2p": 66, "Pb 6s": 33, "the rest": 1}, "shares_of_the_lowest_empty_state_percent": {"F 2p": 12, "Pb 6s": 8, "the rest": 80}}, "structure": {"cell": {"a": 5.772, "c": 11.221}, "sites": [["Ba", "2a", 0, 0, 0], ["Pb", "2c", 0, 0.5, 0.25], ["Cd", "2b", 0, 0, 0.5], ["Cd", "2d", 0, 0.5, 0.75], ["F", "16j", 0.2228, 0.2437, 0.6278]], "relaxed_in": "r²SCAN", "starting_structure": "a calculated one from the Alexandria database"}, "ground_state": {"method": "r²SCAN", "program": "our DFT code", "energy_above_hull_meV_per_atom": 45, "magnetic_order": "none"}, "notes_on_the_results": {"notes": ["The highest energy at which Ba 5p holds most of the states is −9.44 eV, and the next band begins 2.55 eV above that.", "The rest of the states lies in shells that aren't named, such as most elements' outer s, or in no orbital, as between the atoms. At the conduction-band bottom it is so large that the named shells are a poor description. Most metals' empty p shells aren't projected on, so their neighbours' counts and shares take in part of that weight."]}, "run_times": {"this_property": ["Our DFT code, r²SCAN single point with density of states, 2 runs (12 atoms, 5×5×5 k-mesh, 11×11×11 k-mesh for the density of states): 31 to 32 s each on 16 vCPUs (Intel Xeon).", "Of these, the runs added for the analysis of the shells (methods run: r²SCAN) used 8.5 vCPU-minutes.", "Of these, the runs added for the analysis of the band edges (methods run: r²SCAN) used 8.3 vCPU-minutes.", "A calculation may also rest on runs that weren't added for it."]}}